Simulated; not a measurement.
{"formula": "Hf2AuZn", "space_group": "P4/mmm", "property": "orbital make-up of the electronic states", "method": {"name": "r²SCAN, with Löwdin's projections of the states", "program": "our DFT code", "known_error": "In our tests on 61 crystals, our DFT code and VASP agreed within 0.05 eV on a centre and 1 point on a share nine times in ten, but another choice of orbitals often changes a share by 10 to 60% of itself, and typically moves a centre by 0.1 eV, or by 0.3 for an early metal's d and 0.7 for a metal's p."}, "notes": ["Our DFT code projects the states on free atoms' orbitals, made orthogonal by Löwdin's method, and our own script averages over energy, so counts and shares are approximate.", "A shell's centre is the mean energy of the middle 80% of its filled states, over all its element's atoms, and its marks are the means around their 10% and 90% points. Its count includes its share of the bonds, so a formally empty shell has one too.", "In our tests against measurement (in arXiv:1505.05245 and arXiv:2007.11150), r²SCAN put the d states of Zn and Cd 1.6 to 3.2 eV too high.", "Energies are from the Fermi level, and states are counted down to −12 eV, or −17 for Hf 5d and Zn 3d. A shell may have gaps between its marks, so its centre is a mean and needn't be a level. Weight in a distant band can pull a mark far out, and the centre too.", "Densities of states are of both spins, and are converged to about 5%, except beside narrow peaks and in dips. Those at the Fermi level are averaged over about 0.1 eV, so beside a steep edge they take in its tail.", "The rest of the states lies in shells that aren't named, such as most elements' outer s, or in no orbital, as between the atoms. Most metals' empty p shells aren't projected on, so their neighbours' counts and shares take in part of that weight.", "These states are calculated without spin–orbit coupling, which would split Au 5d and Hf 5d."], "caution": "The crystal's structure or ground state is in some doubt; see the notes after the results.", "values": {"filled_shells": {"Hf 5d": {"electrons_per_atom": 3.3, "centre_eV": -2.19, "lower_mark_eV": -6.0, "upper_mark_eV": -0.3}, "Au 5d": {"electrons_per_atom": 9.5, "centre_eV": -5.42, "lower_mark_eV": -6.2, "upper_mark_eV": -4.1}, "Zn 3d": {"electrons_per_atom": 9.9, "centre_eV": -7.36, "lower_mark_eV": -7.5, "upper_mark_eV": -7.0}}, "states_at_the_fermi_level_per_eV_per_atom": 0.6, "mean_states_per_eV_per_atom_in_ranges_from_the_fermi_level": {"−1.5 to 0 eV": 0.72, "−0.3 to 0 eV": 0.73, "0 to 0.3 eV": 0.65, "0 to 1.5 eV": 0.58}, "shares_at_the_fermi_level_percent": {"Hf 5d": 76, "Au 5d": 6, "Zn 3d": 1, "the rest": 18}, "states_at_the_fermi_level_per_eV_per_atom_of_its_element": {"Hf 5d": 0.92, "Au 5d": 0.13, "Zn 3d": 0.013}}, "structure": {"cell": {"a": 4.329, "c": 3.962}, "sites": [["Hf", "2e", 0, 0.5, 0.5], ["Au", "1a", 0, 0, 0], ["Zn", "1c", 0.5, 0.5, 0]], "relaxed_in": "r²SCAN", "starting_structure": "a calculated one from the Alexandria database"}, "ground_state": {"method": "r²SCAN", "program": "our DFT code", "energy_above_hull_meV_per_atom": 103, "magnetic_order": "ferromagnetic", "kind_of_order_is_decided_in_this_method": false}, "notes_on_the_results": {"notes": ["Within 1.5 eV of the Fermi level the density of states, per eV and atom and averaged over about 0.1 eV, is highest (0.82) at −0.30 eV. Within 1.5 eV of the Fermi level it is lowest (0.42) at the upper end of that range.", "The remaining notes are on the crystal's structure and ground state.", "The magnetic order is undecided, since the lowest states are too close to rank with confidence. DFT often gives a metal weak moments that the real one lacks, so this one's may not be real."]}, "run_times": {"this_property": ["Our DFT code, r²SCAN single point with density of states, 2 runs (4 atoms, 576 k-points, 3,825-point k-mesh for the density of states, spin-polarised): 2.4 to 3.2 min each on 4 vCPUs (Intel Xeon).", "Our DFT code, r²SCAN single point with density of states, 2 runs (4 atoms, 2,366 k-points, 3,825-point k-mesh for the density of states, spin-polarised): 70 to 72 s each on 16 vCPUs (Intel Xeon).", "Together these used 60 vCPU-minutes."]}}